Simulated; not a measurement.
{"formula": "BN", "space_group": "P6_3/mmc", "property": "a dopant's or impurity's charge states, levels and formation energy", "of": {"defect": "interstitial Ar"}, "series": ["Guests between the atoms in BN (P6_3/mmc)", "Ar between the atoms in different crystals"], "results": {"r²SCAN+rVV10": {"method": {"name": "r²SCAN+rVV10 supercell at one k-point, searched from several starting structures in PBEsol, corrected for its size, and set against HSE06's band edges, with the energies of the states that are stable or nearly so from a larger supercell of 200 atoms", "program": "VASP 6.6.1 for the supercells and the alignment of the band edges, and our DFT code for the host's permittivities, gap in HSE06 and competing phases, with our own scripts for the search, the relaxations and the size correction", "known_error": "As it's run here, against 10 measured levels of interstitials (all in Si or Ge), this method was 0.08 eV off on average, or 7% of the gap (18% at worst), where guessing mid-gap is 27% off. Any that it didn't find in the gap (2) count as at its edge. That passed our mark. The tests of the method as it's run here weren't blind: the calculation, and our rules for which values count, were refined after results on those cases had been seen, though nothing was fitted to them. Formation energies were checked only for 8 interstitial 3d metals in Si, and were 0.43 eV (16%) from measured ones on average, and mostly too low.", "formation_energies": "They are VASP's, all raised by 0.09 eV, which is our DFT code's difference from it on single points at a charge of 0, each with its own elements. That is because VASP's PAW files here are lighter."}, "values": {"host_band_gap_in_HSE06_eV": 5.51, "stable_charges": [0], "transition_levels": [], "formation_energy_with_fermi_level_at_valence_band_top_eV": {"0": 3.83}, "formation_energy_with_fermi_level_in_mid_gap_eV": 3.83, "growth_for_these_energies": {"favours_the_defect": "most", "chemical_potentials_from_elements_at_0_K_eV": {"Ar": 0.0}, "in_equilibrium_with": ["elemental Ar"]}}, "bader_charges": {"method": "Bader's partition of r²SCAN+rVV10's density in our DFT code, on VASP's structures and spins, in units of e. They are usually much smaller than formal charges.", "by_the_cell's_charge": {"0": {"guest": -0.04, "nearest_neighbours": [{"element": "B", "count": 6, "mean_charge": 2.3, "in_the_perfect_crystal": 2.31}, {"element": "N", "count": 6, "mean_charge": -2.29, "in_the_perfect_crystal": -2.31}]}}}, "second_code": {"method": "Our DFT code repeated the stable states in r²SCAN+rVV10 as single points on VASP's structures and spins, with its own PAW files and its own energies of the elements. It then searched each for a lower electronic state, with the spin free and the atoms held. The structures, the band edges, any change in a larger supercell and any hydrogen-like estimate are taken from the first calculation, so those aren't checked.", "formation_energy_from_the_elements_in_mid_gap": {"VASP_eV": 3.74, "dft_eV": 3.83, "difference_as_percent": 2.3}, "search_by_charge": {"0": "It found no state more than 0.05 eV lower."}}}, "HSE06": {"method": {"name": "HSE06 supercell at one k-point, with the atoms relaxed from where r²SCAN+rVV10 left them after a search in PBEsol, and corrected for its size, with r²SCAN+rVV10's changes of energy in a larger supercell of 200 atoms", "program": "Our DFT code, after the semilocal runs in VASP 6.6.1, with our own scripts for the search, the relaxations and the size correction", "known_error": "As it's run here, against 9 measured levels of interstitials (all in Si or Ge), this method was 0.13 eV off on average, or 12% of the gap (28% at worst), where guessing mid-gap is 26% off. Any that it didn't find in the gap (2) count as at its edge. That missed our pass mark, since it lacked over a fifth of the levels. It gave no value for 1 more. The tests of the method as it's run here weren't blind: the calculation, and our rules for which values count, were refined after results on those cases had been seen, though nothing was fitted to them."}, "values": {"host_band_gap_eV": 5.51, "stable_charges": [0], "transition_levels": []}}, "DD-RSH-CAM": {"method": {"name": "DD-RSH-CAM supercell at one k-point, with the atoms relaxed from where r²SCAN+rVV10 left them after a search in PBEsol, and corrected for its size, with r²SCAN+rVV10's changes of energy in a larger supercell of 200 atoms", "program": "Our DFT code, after the semilocal runs in VASP 6.6.1, with our own scripts for the search, the relaxations and the size correction", "known_error": "As it's run here, against 9 measured levels of interstitials (all in Si or Ge), this method was 0.23 eV off on average, or 20% of the gap (54% at worst), and mostly too high, where guessing mid-gap is 26% off. Any that it didn't find in the gap (2) count as at its edge. That missed our pass mark, since it lacked over a fifth of the levels. It gave no value for 1 more. The tests of the method as it's run here weren't blind: the calculation, and our rules for which values count, were refined after results on those cases had been seen, though nothing was fitted to them."}, "values": {"host_band_gap_eV": 6.73, "stable_charges": [0], "transition_levels": []}}}, "agreement": "The functionals r²SCAN+rVV10, HSE06 and DD-RSH-CAM agree that this defect stays neutral, with no donor or acceptor level. These results aren't independent: the hybrids start from r²SCAN+rVV10's structures and spins, or from each other's, and try no other charge, and r²SCAN+rVV10 takes HSE06's band edges.", "formation_energy_from_the_elements_in_mid_gap": {"about": "The guest comes from its element at 0 K, and any atom that it replaces returns to its own, so no compound limits their chemical potentials. The Fermi level is in the middle of HSE06's gap, and each method has its own lowest charge there. The elements have r²SCAN's structures and magnetic orders in each method, but for weak moments and moves worth under 0.05 eV, and any change that r²SCAN found in a larger supercell is added in each. Unless it's noted otherwise, the r²SCAN and rev-vdW-DF2 values are VASP's, shifted by our DFT code's difference from it on single points in r²SCAN. The HSE06 value comes from the same code and supercells as its levels, with no dispersion forces. The rev-vdW-DF2 value comes from single points in VASP on r²SCAN's structures and spins, at each charge within 0.5 eV of the lowest in r²SCAN. HSE06's and rev-vdW-DF2's formation energies haven't been checked against measurements.", "r²SCAN+rVV10": {"program": "VASP, shifted towards our DFT code", "charge": 0, "energy_eV": 3.83}, "HSE06": {"program": "our DFT code", "charge": 0, "energy_eV": 4.51, "by_charge_with_fermi_level_at_valence_band_top_eV": {"0": 4.51}}, "rev-vdW-DF2": {"program": "VASP, shifted towards our DFT code", "charge": 0, "energy_eV": 3.58}, "agreement": {"on_the_sign": "they agree", "spread_eV": 0.93, "spread_as_percent_of_the_mean_size": 23}}, "explaining_quantities": {"about": "These are for the first supercell, and the charges that came out stable, except those whose energy is only an estimate. Each functional relaxes from the last one's structure, and stops once it's predicted to gain under 8 meV more (16 in r²SCAN, after its first step), so distances may be a few hundredths of an Å off its own minimum, or still the last one's. One k-point can split bonds that should be equal, by as much as 6% for a soft centre in a narrow gap, and so a splitting of that size doesn't show a real distortion. A guest's move off its site may be false too. Orbitals are Kohn–Sham ones at the supercell's one k-point, which misses the band edges, and count from that functional's own valence-band top with no correction for the cell's charge, so they aren't transition levels. The nearest atoms needn't all be bonded.", "host_band_edges_on_r²SCAN+rVV10's_structure_with_the_mean_potentials_aligned": {"r²SCAN+rVV10": {"valence_band_top_eV": 0.0, "conduction_band_bottom_eV": 4.76}, "HSE06": {"valence_band_top_eV": -0.55, "conduction_band_bottom_eV": 4.96}}, "host_static_permittivity_in_r²SCAN_principal_values": [3.2, 6.3, 6.3], "r²SCAN+rVV10": {"moments_and_shares": "within VASP's atomic spheres", "by_charge": {"0": {"no_atom_moved_in_this_functional": true, "nearest_atoms_Å": {"B": [2.59, 2.61, 2.63, 2.66, 2.68, 2.68], "N": [2.67, 2.67, 2.67, 2.71, 2.71, 2.74]}, "largest_move_of_a_host_atom_Å": 0.66, "the_cell's_moment_μB": 0, "highest_filled_orbital": {"eV": 0.05, "percent_on_the_guest": 1}, "lowest_empty_orbital": {"eV": 4.96, "percent_on_the_guest": 0}}}}, "HSE06": {"moments_and_shares": "Hirshfeld's and Voronoi's, in our DFT code", "by_charge": {"0": {"nearest_atoms_Å": {"B": [2.56, 2.58, 2.6, 2.63, 2.65, 2.66], "N": [2.64, 2.65, 2.65, 2.68, 2.68, 2.71]}, "largest_move_of_a_host_atom_Å": 0.63, "the_cell's_moment_μB": 0, "highest_filled_orbital": {"eV": 0.04, "percent_on_the_guest": 1}, "lowest_empty_orbital": {"eV": 5.73, "percent_on_the_guest": 2}}}}, "DD-RSH-CAM": {"moments_and_shares": "Hirshfeld's and Voronoi's, in our DFT code", "by_charge": {"0": {"nearest_atoms_Å": {"B": [2.55, 2.57, 2.59, 2.61, 2.63, 2.64], "N": [2.62, 2.63, 2.63, 2.66, 2.66, 2.68]}, "largest_move_of_a_host_atom_Å": 0.61, "the_cell's_moment_μB": 0, "highest_filled_orbital": {"eV": 0.04, "percent_on_the_guest": 1}, "lowest_empty_orbital": {"eV": 6.97, "percent_on_the_guest": 2}}}}}, "structure": {"host": {"relaxed_in": "r²SCAN+rVV10", "relaxed_by": "our DFT code", "cell": {"a": 2.501, "c": 6.529}, "sites": [["B", "2c", "1/3", "2/3", 0.25], ["N", "2d", "1/3", "2/3", 0.75]], "starting_structure": "a measured one from the Crystallography Open Database"}, "defect_in_r²SCAN+rVV10": {"supercell_vectors_Å": [[3.751, -6.497, 6.529], [-7.502, 0.0, 6.529], [-5.001, -8.662, 0.0]], "the_16_nearest_atoms_from_the_guest_by_charge_Å": {"0": [["B", -1.16, -0.67, 2.22], ["B", -1.16, 0.79, -2.2], ["B", 0.1, -1.39, -2.23], ["B", 1.36, -0.67, 2.18], ["N", -1.17, -0.67, -2.3], ["N", 0.11, -1.41, 2.27], ["N", -1.17, 0.79, 2.27], ["B", 0.1, 1.51, 2.21], ["B", 1.36, 0.79, -2.17], ["N", 1.38, -0.67, -2.24], ["N", 0.1, 1.52, -2.24], ["N", 1.37, 0.79, 2.23], ["N", -2.39, -1.38, 1.93], ["N", -2.39, 1.5, -1.9], ["B", -2.4, -1.38, -2.0], ["B", -2.39, 1.5, 1.94]]}}}, "notes": {"on all the methods": ["Charges from +2 to −2 were calculated, in a supercell of 96 atoms whose images lie 9.9 Å apart. There, at one mean-value k-point, away from Γ, VASP relaxed nine defect structures with PBEsol, and then, with r²SCAN+rVV10, the best at each charge that the defect held. A relaxation stops, often at its first step in the second functional, once it is predicted to gain under 4 meV more in the first or 8 meV in the second (16 after its first step), and that gain is counted. One that runs out of steps may have up to 50 meV left. The size correction (after Kumagai and Oba) uses a static permittivity of 3.2 to 6.3 by axis. Of the structures in PBEsol, 4 began from random places, at a charge of 0. Where PBEsol left other forms near the best there, the lowest few were relaxed in r²SCAN+rVV10 too. That stage found no clearly lower state that is counted.", "Each layer's mean position in its plane was held, since in a supercell one defect can make whole layers slide, as it couldn't in a large crystal.", "Only its likeliest places and some random ones were calculated, so a lower one may have been missed.", "A guest that takes a host atom's site, and leaves that atom between the others, can count as this defect too, but the search often misses such forms. The values aren't compared with those of the two as separate defects, which may cost less.", "Only the nearest neighbours are listed, so longer bonds may be left out.", "Every value leaves out spin–orbit coupling, which in r²SCAN+rVV10 hardly changes the host's gap.", "The host was relaxed with its symmetry kept. On a coarser k-mesh that both codes took, VASP's gap with the supercell's PAW files differs from our DFT code's in HSE06 by −0.008 eV (−0.1%), and in DD-RSH-CAM by −0.008 eV (−0.1%).", "DD-RSH-CAM's share of exact exchange comes from the electronic permittivity in r²SCAN, and wasn't made self-consistent. Fitted to the screening in the random-phase approximation on r²SCAN's bands, its inverse range is 1.42 Å⁻¹.", "The search can still miss a lower structure. In 91 settled defects of a random sample, twelve further random starting structures at each charge that they held lowered the least energy at some Fermi level by over 0.1 eV in 11, in r²SCAN's first supercell. The median of those falls was 0.4 eV (17% of the gap), and the largest 1.9 eV. Counting unstable charges too, 27 of 424 states fell by over 0.1 eV. This record's values include no such further random structures.", "To scale any error here, 0.1 eV is 1.8% of this crystal's gap in HSE06. The tests and other runs of ours that the methods' notes cite mostly used earlier builds of the programs."], "on r²SCAN+rVV10": ["Aligned by the mean electrostatic potential, HSE06's valence-band top lies 0.55 eV below r²SCAN+rVV10's, and its conduction-band bottom 0.21 eV above r²SCAN+rVV10's, whose gap is 4.76 eV with the supercell's settings. Unless it is said below, a deep level stays put while those edges move, so its depth changes by that edge's shift.", "With r²SCAN+rVV10, VASP also relaxed the states that are stable or nearly so in a larger supercell, of 200 atoms whose images lie 12.5 Å apart, and corrected them likewise. That changed their energies by −0.13 eV at 0. The results include those changes, while the structures are the first cell's. Any other charge takes the change of the nearest one that was repeated. Counting from the valence-band top, the first cell alone gave no level in the gap. A still larger cell might move the formation energy by up to as much again, either way.", "The defect is neutral at every Fermi level, with no level in the gap.", "At a charge of 0, it has 6 B at 2.59 to 2.68 Å and 6 N at 2.67 to 2.74 Å.", "The supercell's shape and volume were held, and the strain around this Ar reaches its images, so the formation energies may be too high or too low.", "HSE06 often makes so wide a gap too narrow, by a few tenths of an eV or, in the widest, by over 2 eV, so levels may lie further from one edge or both than is given, and one just inside the true gap may be missed. The edges' error also passes into the formation energies of charged states, and of those with a shallow or localised carrier.", "The chemical potentials rest on energies at 0 K in r²SCAN+rVV10, by our DFT code, of the elements, the host and any competing phases, each relaxed within its symmetry and searched for lower magnetic states in small cells. Those phases were picked from lists of known and predicted crystals by earlier calculations and learned potentials' estimates, so one may have been missed. Unmeasured cells that seem to be only the host with a little of the guest weren't counted."], "on HSE06": ["Our DFT code then relaxed the perfect cell and one of the defect's structures in HSE06, on the same lattice but without dispersion forces. The perfect cell's atoms hardly moved. The valence-band top is the perfect cell's highest level, moved by HSE06's step from its k-point to the true top, and the gap of 5.5 eV is HSE06's by our DFT code.", "At each structure's end our DFT code searched for a lower electronic state, with the net spin free. The atoms were held in that search, so it can miss a state that is lower only once they have moved. For the states that count it found none more than 0.03 eV lower.", "With r²SCAN+rVV10, VASP also relaxed the states that are stable or nearly so in a larger supercell, of 200 atoms whose images lie 12.5 Å apart, and corrected them likewise. That changed their energies by −0.13 eV at 0. HSE06 wasn't run in that cell, and its energies at those charges are given the same changes. Any other charge takes the change of the nearest one that was repeated.", "The defect is neutral at every Fermi level, with no level found in the gap. No positive state was found to be stable in the gap. No negative state was found to be stable in the gap.", "Counting from the valence-band top, the study from r²SCAN+rVV10's energies, in the same gap, has no level in the gap.", "At a charge of 0, it has 6 B at 2.56 to 2.66 Å and 6 N at 2.64 to 2.71 Å.", "The defect's own relaxation in HSE06 gained 0.03 eV at 0.", "HSE06 often makes so wide a gap too narrow, by a few tenths of an eV or, in the widest, by over 2 eV, so levels may lie further from one edge or both than is given, and one just inside the true gap may be missed."], "on DD-RSH-CAM": ["Our DFT code then relaxed the perfect cell and one of the defect's structures in DD-RSH-CAM, on the same lattice but without dispersion forces. The perfect cell's atoms hardly moved. The valence-band top is the perfect cell's highest level, moved by DD-RSH-CAM's step from its k-point to the true top, and the gap of 6.7 eV is DD-RSH-CAM's by our DFT code. DD-RSH-CAM's share of exact exchange falls from 100% at short range to 26% at long range, which is the inverse of the crystal's electronic permittivity, and is half way between at 0.3 Å.", "At each structure's end our DFT code searched for a lower electronic state, with the net spin free. The atoms were held in that search, so it can miss a state that is lower only once they have moved. For the states that count it found none more than 0.03 eV lower.", "With r²SCAN+rVV10, VASP also relaxed the states that are stable or nearly so in a larger supercell, of 200 atoms whose images lie 12.5 Å apart, and corrected them likewise. That changed their energies by −0.13 eV at 0. DD-RSH-CAM wasn't run in that cell, and its energies at those charges are given the same changes. Any other charge takes the change of the nearest one that was repeated.", "The defect is neutral at every Fermi level, with no level found in the gap. No positive state was found to be stable in the gap. No negative state was found to be stable in the gap.", "Counting from the valence-band top, the study from r²SCAN+rVV10's energies, in HSE06's gap of 5.5 eV, has no level in the gap.", "At a charge of 0, it has 6 B at 2.55 to 2.64 Å and 6 N at 2.62 to 2.68 Å.", "The defect's own relaxation in DD-RSH-CAM gained 0.07 eV at 0."]}, "run_times": ["HSE06 single point, with a search for lower states, in our DFT code (96 atoms): 127 s on 8 vCPUs (AMD EPYC).", "HSE06 relaxation, with a search for lower states, in our DFT code (96 atoms): 59 s on 8 vCPUs (AMD EPYC).", "HSE06 band edges of the host in our DFT code (4 atoms): 4 s on 16 vCPUs (AMD EPYC).", "HSE06 relaxation, with a search for lower states, in our DFT code (97 atoms): 12 s on one H200.", "DD-RSH-CAM single point, with a search for lower states, in our DFT code (96 atoms): 214 s on 8 vCPUs (AMD EPYC).", "DD-RSH-CAM relaxation, with a search for lower states, in our DFT code (96 atoms): 92 s on 8 vCPUs (AMD EPYC).", "DD-RSH-CAM band edges of the host in our DFT code (4 atoms): 5 s on 16 vCPUs (AMD EPYC).", "DD-RSH-CAM relaxation, with a search for lower states, in our DFT code (97 atoms): 20 s on one H200.", "HSE06 single point of a reference in our DFT code (1 atoms): 11 s on 8 vCPUs (AMD EPYC).", "r²SCAN+rVV10 single point, with a search for lower states, in our DFT code, 2 runs (96 to 97 atoms): 48 to 96 s each on 8 vCPUs (AMD EPYC, Intel Xeon).", "r²SCAN+rVV10 single point of a reference in our DFT code (1 atoms): 6 s on 8 vCPUs (Intel Xeon)."]}